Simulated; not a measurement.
{"formula": "NdFe2Si2", "space_group": "I4/mmm", "property": "magnetic moments under pressure", "method": {"name": "r²SCAN, from cells of slightly less and more volume with the shape and atoms relaxed, at 0 K", "program": "our DFT code", "known_error": "In our tests of r²SCAN on three strongly magnetic metals, the net moment's fall with pressure was within 12% of the measured one in two of them, but three times too small in YFe₂, and in 29 crystals whose d ln m/d ln V was 1 or more, another meta-GGA found no magnetic order in half, and typically differed by a factor of two in the rest; none of those tests used our PAW files with 4f in the core."}, "notes": ["The remaining notes are on the crystal's structure and ground state.", "Nd is calculated as trivalent, with its 4f electrons held in the core, so their moment and levels are left out. Its PAW file is pslibrary's, regenerated with an added f projector that was set by agreement with VASP.", "r²SCAN can give a metal moments that are too large, or that the real one lacks, and can choose the wrong order."], "values": {"log_moment_slope_with_log_volume": 0.66, "hydrostatic_bulk_modulus_GPa": 120}, "structure": {"cell": {"a": 3.958, "c": 10.526}, "sites": [["Nd", "2a", 0, 0, 0], ["Fe", "4d", 0, 0.5, 0.25], ["Si", "4e", 0, 0, 0.3821]], "relaxed_in": "r²SCAN", "starting_structure": "a calculated one from the Materials Project"}, "ground_state": {"method": "r²SCAN", "program": "our DFT code", "energy_above_hull_meV_per_atom": 0, "magnetic_order_without_4f_moments": "ferromagnetic"}, "notes_on_the_results": {"notes": ["With 2% less and more volume (steps of 0.02 in ln V), and the shape and atoms relaxed, in the same magnetic order, the pressure changes by +2.51 and −2.31 GPa, which is a bulk modulus of 120 GPa. Each 1% of volume changes a by 0.33% and c by 0.34%.", "The integral of the spin density's size, which is 1.21 μB per atom, changes by −1.33% when squeezed and by +1.32% when stretched, so d ln m/d ln V is 0.66. The net moment changes by −0.045 and +0.045 μB per formula unit."]}, "run_times": {"this_property": ["Our DFT code, r²SCAN relaxation in a fixed cell, 5 runs (5 atoms, 1,125 k-points, spin-polarised): from 9 s to 13 s (both of those: 3 steps) on 16 vCPUs (AMD EPYC), summing to 55 s."]}}